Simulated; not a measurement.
{"material": "AlN with As on 4.17% of the anion sites, stress-free", "series": ["AlN with n As on anion sites, in a cell of 48 formula units, stress-free: the number n changes", "Wurtzites with 2 As on anion sites, in a cell of 48 formula units, stress-free: the host changes"], "method": "Plane-wave PAW DFT in our DFT code, with static nuclei, in a neutral periodic cell of 48 formula units, Al48N46As2. Structures were searched with the learned potential PET-MAD, which also proposed the steps, and relaxed on r²SCAN+rVV10's forces at the k-point (¼, ¼, ¼). Values in r²SCAN, PBEsol and LDA are each relaxed again in that functional, on its own lattice, and HSE06's are single points on the r²SCAN+rVV10 structures. Energies, gaps and charges are taken on four k-points that include Γ, after a search for lower electronic states, which also tries spin in the main method, and in the others if the gap is narrow. A gap is between the last filled and the first empty level there, a defect's included. The smooth cutoff is centred at 570 eV, or 510 eV in HSE06. The cell's size and c/a are free, and it keeps its hexagonal shape. Coordinations are Hoppe's effective ones, with their weighted bond lengths. The dopants' and vacancies' sites aren't searched again in the reversed state, so it can differ in energy. Uniform reversal is a climbing elastic band on which the columns of atoms along c are held in step. The atoms are otherwise free. A barrier is its top over the starting state. That top wasn't tested for a second unstable direction, so a lower way may lie beside it. The polarisation is half the charge that a reversal moves along c, by Berry phases. Those phases, and the images' and the reversed state's energies, are at (¼, ¼, ¼). The steepest slope is the field along c at which the band's own path would run downhill throughout. Nothing is relaxed in a field, so it only estimates the intrinsic coercive field. Real films switch by nuclei and moving walls, at lower fields. The free path holds no atoms, and its barrier depends on the cell's size. It was searched with PET-MAD, on which its way between the saddles rests. The other methods have only the saddle that is highest in the main one.", "known_errors": ["The checks against measurements give mean differences, for r²SCAN+rVV10 unless another method is named. Our marks were set beforehand. A value's is in brackets, and changes between compositions or stresses have to be within 50% of their size, with 80% going the right way.", "The polarisation, against the remanent one of AlScN, AlBN, AlYN, AlGdN, GaScN and ZnMgO films: 7% off on 15 values (mark 10%); the changes are 37% off; 6 of 6 go the right way. This met our marks.", "The steepest slope of a uniform reversal's energy against its polarisation, in stress-free cells, against alloy films' coercive fields: 4.0 times as large on 9 values (mark 50%). This missed our marks. In clamped AlScN it's 6 times. Films switch by nuclei and moving walls.", "That slope's relative changes, against those of coercive fields: the changes are 39% off; 12 of 14 go the right way. This met our marks.", "Barriers have no measured values. Other dopants weren't checked, nor the effects of vacancies.", "VASP's r²SCAN+rVV10 differs by 1% on 6 barriers (of 228 meV per formula unit on average).", "In undoped crystals, on 24 barriers (of 409 meV per formula unit on average), the differences from the RPA are 3% for r²SCAN+rVV10, 4% for r²SCAN, 8% for PBEsol, 4% for LDA and 2% for HSE06.", "The free path is searched twice, the second time harder, and the lower sound one is kept. ", "Our DFT code warns that the Berry phases' mesh is coarse, but 2×2×4 k-points changed 7 polarisations by 0.2% at most.", "Another quasi-random arrangement of the dopants changed 12 uniform barriers by 4% on average, and 19 meV per formula unit at most."], "starting_state": {"r²SCAN+rVV10": {"a_A": 3.14, "c_A": 5.027, "c_over_a": 1.601, "mean_u": 0.3822, "least_and_most_buckling_of_a_column_A": [0.14, 0.66], "volume_per_cation_site_A3": 21.47, "by_element": {"Al": {"coordination": 3.9, "bond_A": 1.901, "bader_charge_e": 2.49}, "N": {"coordination": 4.0, "bond_A": 1.898, "bader_charge_e": -2.5}, "As": {"coordination": 4.5, "bond_A": 2.312, "bader_charge_e": -2.32}}}, "gap_eV": {"r²SCAN+rVV10": 3.79, "HSE06": 4.38}}, "uniform_reversal": {"by the layered hexagonal structure": {"motion": "Each buckled layer flattens, and buckles the other way.", "barrier_meV_per_formula_unit": {"r²SCAN+rVV10": 299.3, "r²SCAN": 307.4, "PBEsol": 262.5, "LDA": 263.8, "HSE06": 296.9}, "polarisation_uC_per_cm2": {"r²SCAN+rVV10": 129.9, "r²SCAN": 129.6, "PBEsol": 128.9, "LDA": 130.9}, "steepest_slope_as_a_field_there_and_back_MV_per_cm": {"r²SCAN+rVV10": [44.9, 44.9], "r²SCAN": [45.9, 45.9], "PBEsol": [39.6, 39.5], "LDA": [40.2, 40.2]}, "reversed_state's_energy_meV_per_formula_unit": {"r²SCAN+rVV10": 0.0, "r²SCAN": 0.0, "PBEsol": 0.0, "LDA": 0.0}, "r²SCAN+rVV10": {"anions'_mean_travel_against_the_cations_A": 1.185, "effective_charge_of_an_anion_over_that_travel_e": -2.94, "images": {"charge_switched_uC_per_cm2": [0.0, 7.4, 18.7, 35.6, 61.0, 96.1, 130.6, 163.7, 198.4, 224.4, 241.2, 252.4, 259.8], "energy_meV_per_formula_unit": [0.0, 21.9, 87.6, 180.9, 266.0, 299.6, 290.2, 299.6, 266.5, 179.7, 86.6, 21.9, 0.0], "largest_force_left_eV_per_A": 0.08}}, "top": {"r²SCAN+rVV10": {"a_A": 3.326, "c_A": 4.259, "c_over_a": 1.281, "mean_u": 0.4718, "least_and_most_buckling_of_a_column_A": [0.03, 0.13], "volume_per_cation_site_A3": 20.4, "by_element": {"Al": {"coordination": 4.2, "bond_A": 1.938, "bader_charge_e": 2.51}, "N": {"coordination": 4.3, "bond_A": 1.934, "bader_charge_e": -2.52}, "As": {"coordination": 4.9, "bond_A": 2.31, "bader_charge_e": -2.37}}}, "gap_eV": {"r²SCAN+rVV10": 2.86, "HSE06": 3.46}}}}, "lowest_free_path_found": {"search": "PET-MAD relaxed 10 paths, towards 1 reversed state. The one that was kept, by its r²SCAN+rVV10 top, began as the route by the layered hexagonal structure, taken by single columns. It has 21 high summits in PET-MAD, of which r²SCAN+rVV10 refined 1.", "barrier_meV_per_formula_unit": {"r²SCAN+rVV10": 94.7, "r²SCAN": 91.8, "PBEsol": 91.9, "LDA": 94.9, "HSE06": 92.8}, "r²SCAN+rVV10": {"barrier_eV_per_cell": 4.55, "barrier_over_the_lowest_uniform_one": 0.32, "columns_at_the_top": {"under a fifth of the way": 7, "on their way": 2, "over four fifths of the way": 15}}, "top": {"r²SCAN+rVV10": {"a_A": 3.153, "c_A": 5.066, "c_over_a": 1.607, "mean_u": 0.5412, "least_and_most_buckling_of_a_column_A": [-0.66, 0.67], "volume_per_cation_site_A3": 21.81, "by_element": {"Al": {"coordination": 3.8, "bond_A": 1.896, "bader_charge_e": 2.49}, "N": {"coordination": 3.9, "bond_A": 1.894, "bader_charge_e": -2.5}, "As": {"coordination": 4.4, "bond_A": 2.294, "bader_charge_e": -2.33}}}, "gap_eV": {"r²SCAN+rVV10": 3.45, "HSE06": 4.0}}}, "changes": {"from": "AlN, stress-free", "the barrier to uniform reversal by the layered hexagonal structure, in meV per formula unit": {"r²SCAN+rVV10": 73.1, "r²SCAN": 72.6, "PBEsol": 68.0, "LDA": 69.7, "HSE06": 73.3, "methods_agree_on_the_sign": "yes"}, "the barrier on the lowest free path found, in meV per formula unit": {"r²SCAN+rVV10": -0.3, "r²SCAN": 0.4, "PBEsol": -0.6, "LDA": -1.1, "HSE06": 0.8, "methods_agree_on_the_sign": "too close to tell"}, "the polarisation that reverses by the layered hexagonal structure, in μC/cm²": {"r²SCAN+rVV10": -5.1, "r²SCAN": -5.1, "PBEsol": -4.9, "LDA": -5.1, "methods_agree_on_the_sign": "yes"}}, "r²SCAN+rVV10_structure_at_the_top_by_the_layered_hexagonal_structure": {"cell_A": [[9.977, 0.0, 0.0], [0.0, 11.521, 0.0], [0.0, 0.0, 8.518]], "fractional_positions": {"Al": "0.0010 0.9995 0.9780; 0.1667 0.2448 0.9782; 0.9986 0.1668 0.2282; 0.1667 0.4104 0.2281; 0.0010 0.9995 0.4780; 0.1667 0.2448 0.4782; 0.9986 0.1668 0.7282; 0.1667 0.4104 0.7281; 0.0082 0.5002 0.9781; 0.1667 0.7527 0.9777; 0.0078 0.6627 0.2280; 0.1666 0.9176 0.2280; 0.0082 0.5002 0.4781; 0.1667 0.7527 0.4777; 0.0078 0.6627 0.7280; 0.1666 0.9176 0.7280; 0.3323 0.9995 0.9780; 0.4929 0.2628 0.9785; 0.3348 0.1668 0.2282; 0.4917 0.4272 0.2283; 0.3323 0.9995 0.4780; 0.4929 0.2628 0.4785; 0.3348 0.1668 0.7282; 0.4917 0.4272 0.7283; 0.3252 0.5002 0.9781; 0.4943 0.7347 0.9777; 0.3256 0.6627 0.2280; 0.4755 0.8988 0.2280; 0.3252 0.5002 0.4781; 0.4943 0.7347 0.4777; 0.3256 0.6627 0.7280; 0.4755 0.8988 0.7280; 0.6667 0.9534 0.9651; 0.8405 0.2628 0.9785; 0.6667 0.2202 0.2301; 0.8416 0.4272 0.2283; 0.6667 0.9534 0.4651; 0.8405 0.2628 0.4785; 0.6667 0.2202 0.7302; 0.8416 0.4272 0.7283; 0.6667 0.4957 0.9779; 0.8390 0.7347 0.9777; 0.6667 0.6614 0.2277; 0.8578 0.8988 0.2280; 0.6667 0.4957 0.4779; 0.8390 0.7347 0.4777; 0.6667 0.6614 0.7277; 0.8578 0.8988 0.7280", "N": "0.0041 0.9990 0.2133; 0.1667 0.2451 0.2139; 0.9982 0.1645 0.4640; 0.1667 0.4099 0.4638; 0.0041 0.9990 0.7133; 0.1667 0.2451 0.7139; 0.9982 0.1645 0.9640; 0.1667 0.4099 0.9638; 0.0093 0.5011 0.2137; 0.1667 0.7531 0.2136; 0.0080 0.6638 0.4635; 0.1666 0.9176 0.4635; 0.0093 0.5011 0.7137; 0.1667 0.7531 0.7136; 0.0080 0.6638 0.9635; 0.1666 0.9176 0.9635; 0.3293 0.9990 0.2133; 0.4855 0.2654 0.2139; 0.3352 0.1644 0.4640; 0.4924 0.4293 0.4639; 0.3293 0.9990 0.7133; 0.4855 0.2654 0.7139; 0.3352 0.1644 0.9640; 0.4924 0.4293 0.9639; 0.3240 0.5011 0.2137; 0.4957 0.7365 0.2132; 0.3253 0.6638 0.4635; 0.4863 0.8975 0.4622; 0.3240 0.5011 0.7137; 0.4957 0.7365 0.7132; 0.3253 0.6638 0.9635; 0.4863 0.8975 0.9622; 0.8478 0.2654 0.2139; 0.6667 0.2169 0.4644; 0.8409 0.4293 0.4639; 0.8478 0.2654 0.7139; 0.6667 0.2169 0.9644; 0.8409 0.4293 0.9639; 0.6667 0.4967 0.2137; 0.8377 0.7365 0.2132; 0.6667 0.6636 0.4635; 0.8470 0.8975 0.4622; 0.6667 0.4967 0.7137; 0.8377 0.7365 0.7132; 0.6667 0.6636 0.9635; 0.8470 0.8975 0.9622", "As": "0.6667 0.0213 0.2117; 0.6667 0.0213 0.7117"}}, "run_times": ["one route's r²SCAN+rVV10 relaxations and elastic bands in our DFT code, with starts and steps from PET-MAD (96 atoms): 650 s on 8 vCPUs (AMD EPYC 9755).", "a search for paths with PET-MAD, and its r²SCAN+rVV10 saddles in our DFT code, 2 runs (96 atoms): 2,700 to 6,787 s each on 16 vCPUs (AMD EPYC 9755).", "r²SCAN+rVV10 single points in our DFT code, with a search for lower electronic states and Bader charges (96 atoms): 546 s on 8 vCPUs (AMD EPYC 9755).", "the phases, bands and saddle relaxed again in r²SCAN, in our DFT code, with steps from PET-MAD (96 atoms): 424 s on 8 vCPUs (AMD EPYC 9755).", "r²SCAN single points in our DFT code, with a search for lower electronic states (96 atoms): 78 s on 8 vCPUs (AMD EPYC 9755).", "the phases, bands and saddle relaxed again in PBEsol, in our DFT code, with steps from PET-MAD (96 atoms): 334 s on 8 vCPUs (AMD EPYC 9755).", "PBEsol single points in our DFT code, with a search for lower electronic states (96 atoms): 73 s on 8 vCPUs (AMD EPYC 9755).", "the phases, bands and saddle relaxed again in LDA, in our DFT code, with steps from PET-MAD (96 atoms): 354 s on 8 vCPUs (AMD EPYC 9755).", "LDA single points in our DFT code, with a search for lower electronic states (96 atoms): 66 s on 8 vCPUs (AMD EPYC 9755).", "HSE06 single points in our DFT code, with a search for lower electronic states (96 atoms): 31 s on one H100.", "r²SCAN+rVV10 single points in our DFT code, with a search for lower electronic states and Berry phases (96 atoms): 177 s on 8 vCPUs (AMD EPYC 9755).", "r²SCAN single points in our DFT code, with a search for lower electronic states and Berry phases (96 atoms): 119 s on 8 vCPUs (AMD EPYC 9755).", "PBEsol single points in our DFT code, with a search for lower electronic states and Berry phases (96 atoms): 82 s on 8 vCPUs (AMD EPYC 9755).", "LDA single points in our DFT code, with a search for lower electronic states and Berry phases (96 atoms): 75 s on 8 vCPUs (AMD EPYC 9755)."]}